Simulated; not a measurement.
{"formula": "Ba4Cu3Ag", "space_group": "Pmm2", "property": "relaxed structure and formation energy", "method": {"name": "r²SCAN", "program": "dft", "known_error": "On alloys and other crystals with few anions or none in our tests, it missed measured formation enthalpies by 0.05 eV per atom and volumes by 1.5% on average. Its competing phases and elements may have used any of our builds. Put on one zero, their energies agreed within 0.13 meV per atom in nine of ten, but about one magnetic run in fifty ended in another state."}, "notes": ["A learned potential took the relaxation's first steps, and DFT finished it. No distortion of lower symmetry was looked for, except any that an order of spins or orbitals brings, so the crystal may be unstable against one.", "The hull is built from a list of measured and predicted phases of these elements, in the same method. Most of those were relaxed by a learned potential and then loosely by DFT, which in a few left the potential's cell as it was.", "In our tests the cohesive energies of 22 transition metals missed by 0.4 eV per atom on average, and a compound carries its elements' errors in proportion.", "The states at the Fermi level are averaged over about 0.1 eV.", "A label such as Ba1 counts that element's sites, in the structure's order.", "The formation energy is relative to bcc Ba, fcc Cu and fcc Ag.", "Our list of phases has no other structure of this formula, so none was compared."], "structure": {"cell": {"a": 4.574, "b": 4.542, "c": 13.356}, "sites": [["Ba", "1a", 0, 0, 0], ["Ba", "1b", 0, 0.5, 0.4971], ["Ba", "1c", 0.5, 0, 0.728], ["Ba", "1d", 0.5, 0.5, 0.2351], ["Cu", "1a", 0, 0, 0.3265], ["Cu", "1b", 0, 0.5, 0.8118], ["Cu", "1c", 0.5, 0, 0.4063], ["Ag", "1d", 0.5, 0.5, 0.9171]], "relaxed_in": "r²SCAN", "before_relaxation": {"source": "a calculated one from the Alexandria database", "space_group": "Pmm2", "cell": {"a": 4.621, "b": 4.654, "c": 12.854}, "sites": [["Ba", "1a", 0, 0, 0], ["Ba", "1b", 0, 0.5, 0.4988], ["Ba", "1c", 0.5, 0, 0.7214], ["Ba", "1d", 0.5, 0.5, 0.2312], ["Cu", "1a", 0, 0, 0.3189], ["Cu", "1b", 0, 0.5, 0.8012], ["Cu", "1c", 0.5, 0, 0.4123], ["Ag", "1d", 0.5, 0.5, 0.9188]]}}, "values": {"formation_energy_eV_per_atom": -0.04, "energy_above_hull_meV_per_atom": 56, "cohesive_energy_eV_per_atom": 2.88, "band_gap_eV": 0.0, "states_at_fermi_level_per_eV_per_atom": 0.74, "unenhanced_sommerfeld_coefficient_mJ_per_K2_per_mol_of_atoms": 1.75, "density_g_per_cm3": 5.07, "volume_Å3_per_atom": 34.69, "magnetic_order": "none", "dimensions_of_bonding": 3, "is_polar": true, "nearest_neighbours_Å": {"Cu–Cu": 2.52, "Cu–Ag": 2.68, "Ba–Cu": 3.22, "Ba–Ag": 3.4}, "neighbours": {"Ba1": "3 Cu (2 at 3.39 and 1 at 4.36 Å), 4 Ag at 3.41 Å and 2 Ba at 4.29 Å", "Ba2 and Ba4": "6 Cu at 3.22 to 3.45 Å", "Ba3": "2 Ag at 3.40 Å, 5 Cu (4 at 3.41 and 1 at 4.30 Å) and 2 Ba at 4.29 Å", "Cu1 and Cu3": "2 Cu at 2.52 Å (130° apart) and 7 Ba (6 at 3.22 to 3.45 and 1 at 4.30 to 4.36 Å)", "Cu2": "2 Ag at 2.68 Å (117° apart) and 6 Ba (2 at 3.39 and 4 at 3.41 Å)", "Ag": "2 Cu at 2.68 Å (117° apart) and 6 Ba (2 at 3.40 and 4 at 3.41 Å)"}, "lowest_mixture_of_other_formulas": [{"formula": "BaCu", "space_group": "P6_3/mmc", "share_of_atoms": 0.75, "formation_energy_eV_per_atom": -0.039, "structure_is_from": "the Materials Project"}, {"formula": "BaAg", "space_group": "Pnma", "share_of_atoms": 0.25, "formation_energy_eV_per_atom": -0.267, "structure_is_from": "the Materials Project"}], "energy_above_that_mixture_meV_per_atom": 56}, "notes_on_the_results": {"notes": ["No lower state came from starting with parallel or opposed spins. The relaxation ended with a net 0.14 μB in its cell of 8 atoms, which counts as only a trace, so the final run had no spin."]}, "run_times": {"relaxation_and_ground_state": ["The learned potential PET-MAD, first guess at the structure, which DFT may not use (8 atoms): 14 s on 4 vCPUs (AMD EPYC).", "r²SCAN single point, 12 runs (8 atoms): from 15 s (120 k-points, light settings) to 86 s (120 k-points, spin-polarised, light settings) on 4 vCPUs (AMD EPYC), summing to 8.8 min.", "r²SCAN single point (16 atoms, 64 k-points, spin-polarised, light settings): 38 s on 16 vCPUs (AMD EPYC).", "r²SCAN relaxation (8 atoms, 128 k-points, spin-polarised, 7 steps): 61 s on 16 vCPUs (AMD EPYC).", "r²SCAN single point with band energies (8 atoms, 144 k-points, bands at 174 k-points): 22 s on 16 vCPUs (AMD EPYC).", "Together these used 69 vCPU-minutes."]}}